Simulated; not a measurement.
{"formula": "RbHg5Cl11", "space_group": "C2/m", "property": "electric field gradients and quadrupole couplings", "method": {"name": "r²SCAN+rVV10", "program": "dft", "known_error": "These runs use's own PAW data, which differ from the ground state's."}, "notes": ["The gradients are for atoms at rest. Vzz is the tensor's principal value of largest size. A coupling is the size of eQVzz/h, for the isotope's tabulated quadrupole moment Q (Stone, IAEA, INDC(NDS)-0833, 2021). A site's number counts its element's sites in the structure's order.", "Spin–orbit coupling is left out, which can move the gradients at and beside Hg. In our tests it moved some heavy elements' by next to nothing, and Bi's in Bi₂Se₃ by over half.", "The remaining notes are on the crystal's structure and ground state.", "The gap of a halide in r²SCAN+rVV10 is typically 25 to 35% too narrow, by our tests."], "values": {"sites": {"Rb": {"Vzz_1e21_V_per_m2": -3.43, "asymmetry": 0.59, "isotope": "87Rb", "quadrupole_coupling_size_MHz": 11.1, "highest_NQR_line_MHz": 5.85}, "Hg1": {"Vzz_1e21_V_per_m2": -55.3, "asymmetry": 0.25, "Vzz_axis": "towards a neighbouring Cl", "isotope": "201Hg", "quadrupole_coupling_size_MHz": 518, "highest_NQR_line_MHz": 262}, "Hg2": {"Vzz_1e21_V_per_m2": -50.7, "asymmetry": 0.15, "Vzz_axis": "towards a neighbouring Cl", "isotope": "201Hg", "quadrupole_coupling_size_MHz": 475, "highest_NQR_line_MHz": 238}, "Cl1": {"Vzz_1e21_V_per_m2": -5.25, "asymmetry": 0.25, "isotope": "35Cl", "quadrupole_coupling_size_MHz": 10.4, "highest_NQR_line_MHz": 5.24}, "Cl2": {"Vzz_1e21_V_per_m2": 22.6, "asymmetry": 0.08, "isotope": "35Cl", "quadrupole_coupling_size_MHz": 44.6, "highest_NQR_line_MHz": 22.3}, "Cl3": {"Vzz_1e21_V_per_m2": 20.1, "asymmetry": 0.29, "isotope": "35Cl", "quadrupole_coupling_size_MHz": 39.8, "highest_NQR_line_MHz": 20.2}, "Cl4": {"Vzz_1e21_V_per_m2": 21.4, "asymmetry": 0.14, "isotope": "35Cl", "quadrupole_coupling_size_MHz": 42.3, "highest_NQR_line_MHz": 21.2}}}, "structure": {"cell": {"a": 11.562, "b": 13.905, "c": 6.495, "beta": 118.42}, "sites": [["Rb", "2a", 0, 0, 0], ["Hg", "2b", 0, 0.5, 0], ["Hg", "8j", 0.1856, 0.1704, 0.687], ["Cl", "2c", 0, 0, 0.5], ["Cl", "4i", 0.3487, 0, 0.6043], ["Cl", "8j", 0.0766, 0.2226, 0.2966], ["Cl", "8j", 0.2066, 0.3766, 0.9208]], "relaxed_in": "r²SCAN+rVV10", "starting_structure": "a calculated one from the Materials Project"}, "ground_state": {"method": "r²SCAN+rVV10", "program": "dft", "energy_above_hull_meV_per_atom": 0, "magnetic_order": "none"}, "notes_on_the_results": {"notes": ["We haven't compared a gradient at Hg1 and Hg2 with measurement, so the known error doesn't cover it."]}, "run_times": {"this_property": ["r²SCAN+rVV10 single point with electric field gradients (17 atoms, 90 k-points): 54 s on 4 vCPUs (Intel Xeon)."]}}